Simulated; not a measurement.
{"formula": "BaCuSF", "space_group": "P4/nmm", "property": "the band gap in the modified Becke–Johnson potential, a semilocal stand-in for a hybrid", "method": {"name": "the mBJ potential, starting from the crystal as relaxed in r²SCAN", "program": "VASP 6.6.1", "run_in": "mBJ", "in_general": "Tran and Blaha's potential (2009) is made for gaps. It is self-consistent on the ground state's structure and magnetic order, without spin–orbit coupling. In our tests against measured gaps, it erred by 0.2 eV without bias for 29 common s–p semiconductors, where r²SCAN was 0.55 too low. mBJ averaged 0.7 too low for wide-gap insulators, 0.4 for empty d shells and 1.3 for copper(I). Open d shells can be far off. VASP gives the potential and its levels, and our own scripts find the band edges.", "caveats": ["The authors of mBJ fitted its two parameters to the measured band gaps of 23 solids, and this crystal may have been among them."]}, "values": {"band_gap_in_mBJ_in_eV": 2.23, "excess_of_the_least_direct_gap_over_the_band_gap_in_mBJ_in_eV": 0}, "structure": {"origin_choice": 2, "cell": {"a": 4.092, "c": 9.071}, "sites": [["Ba", "2c", 0.25, 0.25, 0.3209], ["Cu", "2a", 0.75, 0.25, 0], ["S", "2c", 0.25, 0.25, 0.8568], ["F", "2b", 0.75, 0.25, 0.5]], "relaxed_in": "r²SCAN", "starting_structure": "a calculated one from the Materials Project"}, "notes_on_the_results": {"notes": ["Band gap in mBJ, by VASP, on the structure that r²SCAN gave: 2.23 eV, direct, at Γ.", "The potential's strength c, which follows from the cell's mean of |∇ρ|/ρ, is 1.32. Becke and Johnson's own potential has c = 1.", "Band gap in r²SCAN itself, by our DFT code in the ground state: 1.86 eV, direct, at Γ."]}, "run_times": {"this_calculation": ["VASP, mBJ ground state and band-edge search (8 atoms, 64 k-points): 1.7 min on 16 vCPUs (Intel Xeon)."]}}